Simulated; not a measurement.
{"series": "Competing phases: rutile TiO₂ with 4 M for Ti and 8 Sb for Ti in 12 formula units, in the lowest arrangement found, stress-free", "what_changes": "M", "about": "These values are gathered from the members' own records, and the series may have further members that aren't given here. A pair of members is compared in the methods that have both. The methods disagree on it if two put it in opposite orders, each by more than any stated margin, and it's otherwise too close to tell if one is within that margin. Signs are counted likewise. A percentage is null where the mean size is within the margin. Agreement between methods doesn't show that they're right.", "quantities": [{"quantity": "the anatase phase's energy over the rutile one's, in meV per formula unit", "methods_and_checks": ["DFT in VASP at 0 K, in small ordered cells, from structures that the learned potential PET-MAD proposed. Each functional has its own relaxations, but for HSE06, which is on the r²SCAN+rVV10 structures. Of the checks against measurements that bear on such cells, r²SCAN+rVV10 passed none and missed 1, as the members' records say. A doped cell is one arrangement in one shape of cell, either of which can decide the sign of a change. Every method here puts undoped anatase, brookite and α-PbO₂-type TiO₂ below rutile, though all three are measured to lie above it."], "members": [{"member": "Mg", "note": "As the cell repeats, its added Sb and Mg atoms form an endless network of sites under 4.7 Å apart.", "r²SCAN+rVV10": 403.5, "PBEsol": 318.8, "LDA": 373.3, "HSE06": 311.1}, {"member": "Zn", "note": "As the cell repeats, its added Sb and Zn atoms form an endless network of sites under 4.7 Å apart.", "r²SCAN+rVV10": 392.7, "PBEsol": 301.8, "LDA": 358.1, "HSE06": 296.8}], "agreement": {"margin": 1.5, "all methods": {"on_each_member's_sign": {"agree": 2, "disagree": 0}, "on_each_pair's_order": {"agree": 1, "disagree": 0}}, "PBEsol against r²SCAN+rVV10": {"on_each_member's_sign": {"agree": 2, "disagree": 0}, "on_each_pair's_order": {"agree": 1, "disagree": 0}, "mean_difference": -87.8, "mean_absolute_difference_as_percent_of_the_mean_size": 22.1, "mean_absolute_difference_in_changes_between_members_as_percent_of_their_mean_size": 57.4}, "LDA against r²SCAN+rVV10": {"on_each_member's_sign": {"agree": 2, "disagree": 0}, "on_each_pair's_order": {"agree": 1, "disagree": 0}, "mean_difference": -32.4, "mean_absolute_difference_as_percent_of_the_mean_size": 8.1, "mean_absolute_difference_in_changes_between_members_as_percent_of_their_mean_size": 40.7}, "HSE06 against r²SCAN+rVV10": {"on_each_member's_sign": {"agree": 2, "disagree": 0}, "on_each_pair's_order": {"agree": 1, "disagree": 0}, "mean_difference": -94.1, "mean_absolute_difference_as_percent_of_the_mean_size": 23.6, "mean_absolute_difference_in_changes_between_members_as_percent_of_their_mean_size": 32.4}}}, {"quantity": "the α-PbO₂-type phase's energy over the rutile one's, in meV per formula unit", "methods_and_checks": ["DFT in VASP at 0 K, in small ordered cells, from structures that the learned potential PET-MAD proposed. Each functional has its own relaxations, but for HSE06, which is on the r²SCAN+rVV10 structures. Of the checks against measurements that bear on such cells, r²SCAN+rVV10 passed none and missed 1, as the members' records say. A doped cell is one arrangement in one shape of cell, either of which can decide the sign of a change. Every method here puts undoped anatase, brookite and α-PbO₂-type TiO₂ below rutile, though all three are measured to lie above it."], "members": [{"member": "Mg", "note": "As the cell repeats, its added Sb and Mg atoms form an endless network of sites under 4.7 Å apart.", "r²SCAN+rVV10": 177.5, "PBEsol": 158.3, "LDA": 166.1, "HSE06": 185.0}, {"member": "Zn", "note": "As the cell repeats, its added Sb and Zn atoms form an endless network of sites under 4.7 Å apart.", "r²SCAN+rVV10": 161.9, "PBEsol": 148.7, "LDA": 155.6, "HSE06": 172.7}], "agreement": {"margin": 1.5, "all methods": {"on_each_member's_sign": {"agree": 2, "disagree": 0}, "on_each_pair's_order": {"agree": 1, "disagree": 0}}, "PBEsol against r²SCAN+rVV10": {"on_each_member's_sign": {"agree": 2, "disagree": 0}, "on_each_pair's_order": {"agree": 1, "disagree": 0}, "mean_difference": -16.2, "mean_absolute_difference_as_percent_of_the_mean_size": 9.5, "mean_absolute_difference_in_changes_between_members_as_percent_of_their_mean_size": 38.5}, "LDA against r²SCAN+rVV10": {"on_each_member's_sign": {"agree": 2, "disagree": 0}, "on_each_pair's_order": {"agree": 1, "disagree": 0}, "mean_difference": -8.85, "mean_absolute_difference_as_percent_of_the_mean_size": 5.2, "mean_absolute_difference_in_changes_between_members_as_percent_of_their_mean_size": 32.7}, "HSE06 against r²SCAN+rVV10": {"on_each_member's_sign": {"agree": 2, "disagree": 0}, "on_each_pair's_order": {"agree": 1, "disagree": 0}, "mean_difference": 9.15, "mean_absolute_difference_as_percent_of_the_mean_size": 5.4, "mean_absolute_difference_in_changes_between_members_as_percent_of_their_mean_size": 21.2}}}]}